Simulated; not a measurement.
{"material": "Hf0.5Zr0.5O2 with uncompensated vacancies on 3.12% of the O sites, stress-free", "wanted": "its permittivity, stiffness and piezoelectric constants", "series": ["Hf0.5Zr0.5O2 with n uncompensated anion vacancies, in a cell of 32 formula units, stress-free: the number n changes", "Fluorite oxides with 2 uncompensated anion vacancies, in a cell of 32 formula units, stress-free: the host changes"], "method": "Plane-wave PAW DFT in our DFT code, at 0 K, in a neutral periodic cell of 32 formula units, Hf16Zr16O62, with a smooth cutoff centred at 570 eV (510 in HSE06). Structures were searched with the learned potential PET-MAD, and relaxed on the forces of r²SCAN+rVV10. The cations are in one fixed quasi-random arrangement. Vacancies and guest anions are on the lowest sites that a search of each stress-free phase found. The search for the tetragonal phase leans against forms in which Hf and Zr lose their eighth bond, so such a form can lie lower. The cell's edges are relaxed and its angles held, but for the monoclinic one. Values in r²SCAN, PBEsol, LDA and HSE06 are each relaxed again in that functional, on its own lattice. Gaps are between the last filled and the first empty level on four k-points that include Γ, after a search for lower electronic states. Optical permittivities and Born charges are by perturbation theory, on k-points that our DFT code refines. The ions' harmonic response, the stiffness and the Berry phases are by finite differences on the k-point (¼, ¼, ¼), and in HSE06 on those four points.", "definitions": "Permittivities are relative and at fixed strain, stiffnesses are at fixed field, and piezoelectric constants are the proper ones. All are those of one domain, with no part from moving walls, hopping defects or a change of phase. Axes 1, 2 and 3 are x, y and z, which lie along or near each cell's a, b and c. In the polar phase a is the long axis, and c points along the polarisation as counted from the fluorite structure. The tetragonal phase has a cell like the fluorite's, and its fourfold axis is that of its largest shift, which is usually a. d33f is along c, with the plane across it clamped. A mean is a third of the trace. The effective polar frequency is that at which one vibration with all the Born charges' strength would give the ions' part of the permittivity. The shifts are means along axis 3, for a field or a strain along it, and linearity is tested only there. Coordinations are Hoppe's effective ones.", "known_errors": ["Mean errors of r²SCAN+rVV10 against measurements at room temperature, with marks that were set beforehand: monoclinic and polar fluorites' static permittivity, 17% on 4 values (mark 25%); bulk yttria-stabilised zirconia's static permittivity, 21% on 4 values (mark 20%) and 44% on 1 change with doping, which misses; doped tetragonal and cubic films' static permittivity, 41% on 6 values (mark 25%), which misses; yttria-stabilised zirconia's optical permittivity, 9% on 1 value (mark 10%).", "For HfO2 and its alloys alone, the sizes were off by these amounts: static permittivity −31 to +145% (8 values).", "For ZrO2 and its alloys alone, the sizes were off by these amounts: static permittivity −11 to +27% (6 values); optical permittivity +9% (1 value).", "Laboratories differ by up to about half on these permittivities. Stiffnesses, piezoelectric constants, strained films and uncompensated vacancies weren't checked against measurements.", "Against denser k-meshes, in one or two doped cells, the semilocal permittivities, stiffnesses and e33 moved by 0.2% at most, and the shears' e by under 2%, but the one k-point splits tetragonal HfO2's two equal principal values by up to 6%.", "In 16 polar cells VASP, along our DFT code's patterns of shifts, differed on average by 2.9% in the ions' part of ε33, 3.7% in e33 and 0.6% in C33.", "In 3 doped hafnias, the standard deviation between two or three quasi-random arrangements was 0 to 2% in the monoclinic phase's mean static permittivity, 1 to 5% in the polar one's, 18 to 39% in the tetragonal one's and 7 to 43% in e33.", "In 5 doped zirconias, the standard deviation between two or three quasi-random arrangements was 0 to 1% in the monoclinic phase's mean static permittivity, 1 to 10% in the polar one's, 2 to 7% in the tetragonal one's and 3 to 32% in e33."], "phases": {"polar orthorhombic (Pca2₁)": {"mean_static_permittivity": {"r²SCAN+rVV10": 22.9, "r²SCAN": 23.5, "PBEsol": 24.2, "LDA": 22.8, "HSE06": 22.6}, "static_permittivity_11_22_33": {"r²SCAN+rVV10": [20.4, 24.6, 23.6], "r²SCAN": [20.8, 25.5, 24.3], "PBEsol": [21.6, 26.4, 24.4], "LDA": [20.5, 24.9, 22.9], "HSE06": [19.8, 24.3, 23.6]}, "mean_optical_permittivity": {"r²SCAN+rVV10": 5.29, "r²SCAN": 5.27, "PBEsol": 5.81, "LDA": 5.83, "HSE06": 4.89}, "e33_C_per_m2": {"r²SCAN+rVV10": -1.84, "r²SCAN": -1.66, "PBEsol": -1.75, "LDA": -1.97, "HSE06": -1.6}, "e31_C_per_m2": {"r²SCAN+rVV10": -1.41, "r²SCAN": -1.62, "PBEsol": -1.34, "LDA": -1.1, "HSE06": -1.69}, "e32_C_per_m2": {"r²SCAN+rVV10": -1.6, "r²SCAN": -1.58, "PBEsol": -1.52, "LDA": -1.48, "HSE06": -1.53}, "e15_C_per_m2": {"r²SCAN+rVV10": -0.21, "r²SCAN": -0.25, "PBEsol": -0.21, "LDA": -0.15, "HSE06": -0.27}, "e24_C_per_m2": {"r²SCAN+rVV10": 0.67, "r²SCAN": 0.67, "PBEsol": 0.72, "LDA": 0.73, "HSE06": 0.59}, "d33_pm_per_V": {"r²SCAN+rVV10": -3.9, "r²SCAN": -3.1, "PBEsol": -3.9, "LDA": -4.8, "HSE06": -2.8}, "d31_pm_per_V": {"r²SCAN+rVV10": -1.6, "r²SCAN": -2.6, "PBEsol": -1.5, "LDA": -0.3, "HSE06": -3.1}, "d32_pm_per_V": {"r²SCAN+rVV10": -2.3, "r²SCAN": -2.1, "PBEsol": -2.2, "LDA": -2.1, "HSE06": -1.9}, "d15_pm_per_V": {"r²SCAN+rVV10": -2.2, "r²SCAN": -2.8, "PBEsol": -2.3, "LDA": -1.6, "HSE06": -3.1}, "d24_pm_per_V": {"r²SCAN+rVV10": 7.3, "r²SCAN": 7.4, "PBEsol": 8.4, "LDA": 8.1, "HSE06": 6.2}, "d33f_pm_per_V": {"r²SCAN+rVV10": -5.22, "r²SCAN": -4.62, "PBEsol": -5.17, "LDA": -5.74, "HSE06": -4.29}, "C11_C22_C33_GPa": {"r²SCAN+rVV10": [388, 386, 353], "r²SCAN": [370, 386, 360], "PBEsol": [374, 370, 339], "LDA": [406, 387, 343], "HSE06": [367, 397, 374]}, "C23_C13_C12_GPa": {"r²SCAN+rVV10": [122, 114, 155], "r²SCAN": [123, 108, 146], "PBEsol": [121, 114, 152], "LDA": [128, 129, 170], "HSE06": [125, 105, 143]}, "C44_C55_C66_GPa": {"r²SCAN+rVV10": [92, 95, 134], "r²SCAN": [91, 89, 129], "PBEsol": [86, 89, 128], "LDA": [91, 98, 137], "HSE06": [94, 88, 130]}, "Hill_bulk_and_shear_moduli_GPa": {"r²SCAN+rVV10": [211, 112], "r²SCAN": [207, 110], "PBEsol": [205, 105], "LDA": [220, 111], "HSE06": [209, 112]}, "gap_eV": {"r²SCAN+rVV10": 1.73, "r²SCAN": 1.71, "PBEsol": 1.41, "LDA": 1.38, "HSE06": 2.33}, "lattice_constants_A": {"r²SCAN+rVV10": [5.247, 5.041, 5.044], "r²SCAN": [5.261, 5.052, 5.06], "PBEsol": [5.238, 5.036, 5.037], "LDA": [5.195, 4.998, 4.992], "HSE06": [5.251, 5.047, 5.057]}, "what_explains_them_in_r²SCAN+rVV10": {"volume_per_cation_site_A3": 33.35, "density_g_per_cm3": 8.257, "by_element": {"Hf": {"coordination": 6.7, "bond_A": 2.132, "bader_charge_e": 2.71, "mean_born_charge_e": 5.29, "shift_against_O_pm_per_MV_per_cm": 0.72, "shift_against_O_pm_per_percent_of_strain": -1.22}, "Zr": {"coordination": 6.4, "bond_A": 2.14, "bader_charge_e": 2.55, "mean_born_charge_e": 5.12, "shift_against_O_pm_per_MV_per_cm": 0.8, "shift_against_O_pm_per_percent_of_strain": -1.41}, "O": {"coordination": 3.4, "bond_A": 2.135, "bader_charge_e": -1.36, "mean_born_charge_e": -2.69}}, "largest_shear_stress_that_the_held_shape_leaves_GPa": 0.3, "anions'_mean_polar_shift_A": 0.306, "vacancies'_and_guest_anions'_sites": [{"what": "anion vacancy", "bonded_sites": ["Zr", "Zr", "Zr", "Zr"], "nearest_vacancy_A": 3.5}, {"what": "anion vacancy", "bonded_sites": ["Hf", "Zr", "Zr", "Zr"], "nearest_vacancy_A": 3.5}], "effective_polar_frequency_per_cm": 315, "ions'_part_of_the_permittivity_33": {"linear": 18.5, "between fields of ±1 MV/cm": 18.5}, "with_the_ions_clamped": {"e33_C_per_m2": 0.65, "C33_GPa": 420}, "ions'_part_of_e33_C_per_m2": {"linear": -2.49, "between strains of ±0.5%": -2.49}}}, "tetragonal (P4₂/nmc)": {"mean_static_permittivity": {"r²SCAN+rVV10": 59.6, "r²SCAN": 75.5, "PBEsol": 64.5, "LDA": 47.7, "HSE06": 61.3}, "static_permittivity's_principal_values": {"r²SCAN+rVV10": [18.0, 79.8, 81.1], "r²SCAN": [18.0, 101.4, 107.1], "PBEsol": [19.3, 86.2, 87.9], "LDA": [19.6, 60.9, 62.4], "HSE06": [18.1, 81.6, 84.2]}, "mean_optical_permittivity": {"r²SCAN+rVV10": 5.36, "r²SCAN": 5.33, "PBEsol": 5.9, "LDA": 5.99, "HSE06": 4.97}, "Hill_bulk_and_shear_moduli_GPa": {"r²SCAN+rVV10": [199, 71]}, "gap_eV": {"r²SCAN+rVV10": 1.32, "r²SCAN": 1.35, "PBEsol": 1.01, "LDA": 0.92, "HSE06": 1.96}, "lattice_constants_A": {"r²SCAN+rVV10": [5.178, 5.059, 5.059], "r²SCAN": [5.202, 5.071, 5.07], "PBEsol": [5.163, 5.052, 5.051], "LDA": [5.098, 5.013, 5.012], "HSE06": [5.183, 5.061, 5.061]}, "share_of_Hf_and_Zr_with_eight_bonds_of_those_that_vacancies_allow": {"r²SCAN+rVV10": 1.0, "r²SCAN": 1.0, "PBEsol": 1.0, "LDA": 1.0, "HSE06": 1.0}, "what_explains_them_in_r²SCAN+rVV10": {"volume_per_cation_site_A3": 33.13, "density_g_per_cm3": 8.313, "by_element": {"Hf": {"coordination": 6.5, "bond_A": 2.137, "bader_charge_e": 2.73, "mean_born_charge_e": 5.4, "shift_against_O_pm_per_MV_per_cm": 3.16}, "Zr": {"coordination": 6.4, "bond_A": 2.158, "bader_charge_e": 2.56, "mean_born_charge_e": 5.13, "shift_against_O_pm_per_MV_per_cm": 2.92}, "O": {"coordination": 3.3, "bond_A": 2.147, "bader_charge_e": -1.36, "mean_born_charge_e": -2.72}}, "anions'_mean_tetragonal_shift_along_a_b_c_A": [0.26, 0.01, 0.01], "vacancies'_and_guest_anions'_sites": [{"what": "anion vacancy", "bonded_sites": ["Hf", "Zr", "Zr", "Zr"], "nearest_vacancy_A": 4.4}, {"what": "anion vacancy", "bonded_sites": ["Zr", "Zr", "Zr", "Zr"], "nearest_vacancy_A": 4.4}], "effective_polar_frequency_per_cm": 180, "ions'_part_of_the_permittivity_33": {"linear": 75.5, "between fields of ±1 MV/cm": 74.9}}}, "monoclinic (P2₁/c)": {"mean_static_permittivity": {"r²SCAN+rVV10": 18.8, "r²SCAN": 19.1, "PBEsol": 19.8, "LDA": 18.9, "HSE06": 18.3}, "static_permittivity's_principal_values": {"r²SCAN+rVV10": [15.4, 19.4, 21.5], "r²SCAN": [15.7, 19.7, 21.8], "PBEsol": [16.2, 20.3, 22.9], "LDA": [15.5, 19.4, 21.9], "HSE06": [15.3, 18.7, 20.7]}, "mean_optical_permittivity": {"r²SCAN+rVV10": 5.16, "r²SCAN": 5.11, "PBEsol": 5.66, "LDA": 5.71, "HSE06": 4.74}, "Hill_bulk_and_shear_moduli_GPa": {"r²SCAN+rVV10": [169, 96]}, "gap_eV": {"r²SCAN+rVV10": 1.19, "r²SCAN": 1.18, "PBEsol": 0.83, "LDA": 0.78, "HSE06": 1.78}, "lattice_constants_A": {"r²SCAN+rVV10": [5.251, 5.1, 5.212], "r²SCAN": [5.293, 5.127, 5.207], "PBEsol": [5.258, 5.102, 5.2], "LDA": [5.202, 5.057, 5.167], "HSE06": [5.298, 5.133, 5.187]}, "what_explains_them_in_r²SCAN+rVV10": {"angles_deg": [90.0, 90.0, 99.0], "volume_per_cation_site_A3": 34.47, "density_g_per_cm3": 7.99, "by_element": {"Hf": {"coordination": 6.8, "bond_A": 2.128, "bader_charge_e": 2.72, "mean_born_charge_e": 5.28, "shift_against_O_pm_per_MV_per_cm": 0.51}, "Zr": {"coordination": 6.3, "bond_A": 2.138, "bader_charge_e": 2.53, "mean_born_charge_e": 5.0, "shift_against_O_pm_per_MV_per_cm": 0.53}, "O": {"coordination": 3.4, "bond_A": 2.133, "bader_charge_e": -1.35, "mean_born_charge_e": -2.65}}, "largest_shear_stress_that_the_held_shape_leaves_GPa": 0.2, "vacancies'_and_guest_anions'_sites": [{"what": "anion vacancy", "bonded_sites": ["Zr", "Zr", "Zr", "Zr"], "nearest_vacancy_A": 2.5}, {"what": "anion vacancy", "bonded_sites": ["Zr", "Zr", "Zr"], "nearest_vacancy_A": 2.5}], "effective_polar_frequency_per_cm": 351, "ions'_part_of_the_permittivity_33": {"linear": 14.2, "between fields of ±1 MV/cm": 14.2}}}}, "changes": {"from": "Hf0.5Zr0.5O2, stress-free", "the polar phase's mean static permittivity": {"r²SCAN+rVV10": 0.0, "r²SCAN": -0.1, "PBEsol": 0.0, "LDA": 0.1, "HSE06": -0.1, "methods_agree_on_the_sign": "too close to tell"}, "the polar phase's e33, in C/m²": {"r²SCAN+rVV10": -0.32, "r²SCAN": -0.29, "PBEsol": -0.31, "LDA": -0.36, "HSE06": -0.25, "methods_agree_on_the_sign": "yes"}, "the polar phase's d33 with its plane clamped, in pm/V": {"r²SCAN+rVV10": -1.34, "r²SCAN": -1.14, "PBEsol": -1.35, "LDA": -1.58, "HSE06": -0.97, "methods_agree_on_the_sign": "yes"}, "the tetragonal phase's mean static permittivity": {"r²SCAN+rVV10": -0.6, "r²SCAN": -1.8, "PBEsol": 1.1, "LDA": 1.5, "HSE06": -1.6, "methods_agree_on_the_sign": "no"}, "the monoclinic phase's mean static permittivity": {"r²SCAN+rVV10": 0.3, "r²SCAN": 0.3, "PBEsol": 0.4, "LDA": 0.4, "HSE06": 0.2, "methods_agree_on_the_sign": "too close to tell"}}, "r²SCAN+rVV10_structure_of_the_polar_phase": {"cell_A": [[10.495, 0.0, 0.0], [0.0, 10.082, 0.0], [0.0, 0.0, 10.088]], "fractional_positions": {"Hf": "0.9845 0.9922 0.0001; 0.9838 0.9898 0.5004; 0.0173 0.7597 0.2504; 0.9844 0.4906 0.4987; 0.0164 0.2583 0.7505; 0.7339 0.7573 0.4998; 0.7330 0.2585 0.4998; 0.5162 0.7582 0.7491; 0.5169 0.7597 0.2495; 0.4842 0.4911 0.9982; 0.4835 0.4913 0.5001; 0.5155 0.2599 0.7493; 0.2658 0.9916 0.2502; 0.2337 0.7606 0.9993; 0.2344 0.7591 0.5004; 0.2326 0.2590 0.0009", "Zr": "0.0157 0.7575 0.7500; 0.9865 0.4907 0.0051; 0.0126 0.2603 0.2525; 0.7656 0.9913 0.7490; 0.7672 0.9902 0.2523; 0.7348 0.7578 0.0004; 0.7669 0.4904 0.7512; 0.7665 0.4923 0.2491; 0.7338 0.2568 0.9997; 0.4837 0.9909 0.9993; 0.4840 0.9906 0.5008; 0.5153 0.2584 0.2499; 0.2653 0.9920 0.7494; 0.2662 0.4915 0.7492; 0.2685 0.4951 0.2482; 0.2315 0.2574 0.4974", "O": "0.8674 0.8567 0.8754; 0.8822 0.8538 0.6239; 0.8694 0.8510 0.3756; 0.8843 0.8544 0.1251; 0.9344 0.5879 0.8150; 0.8162 0.5859 0.5626; 0.9413 0.5848 0.3146; 0.8162 0.5850 0.0656; 0.8697 0.3541 0.8808; 0.8828 0.3525 0.6241; 0.8678 0.3529 0.3692; 0.9348 0.0899 0.8179; 0.8151 0.0877 0.5646; 0.9361 0.0851 0.3193; 0.8178 0.0902 0.0708; 0.6166 0.8933 0.8743; 0.6327 0.8926 0.6248; 0.6175 0.8939 0.3753; 0.6331 0.8941 0.1248; 0.6847 0.6610 0.8164; 0.5670 0.6595 0.5679; 0.6875 0.6651 0.3161; 0.5661 0.6590 0.0690; 0.6164 0.3950 0.8744; 0.6327 0.3942 0.6245; 0.6159 0.3942 0.3759; 0.6371 0.3926 0.1246; 0.6845 0.1621 0.8147; 0.5658 0.1616 0.5674; 0.6846 0.1607 0.3190; 0.5646 0.1599 0.0680; 0.3672 0.8538 0.8738; 0.3830 0.8524 0.6244; 0.3671 0.8541 0.3737; 0.3819 0.8546 0.1249; 0.4358 0.5879 0.8172; 0.3173 0.5897 0.5669; 0.4383 0.5901 0.3178; 0.3158 0.5893 0.0631; 0.3677 0.3537 0.8745; 0.3835 0.3546 0.6241; 0.3623 0.3592 0.3744; 0.3840 0.3560 0.1228; 0.4355 0.0885 0.8150; 0.3141 0.0852 0.5644; 0.4337 0.0887 0.3169; 0.3141 0.0894 0.0671; 0.1171 0.8957 0.8758; 0.1326 0.8933 0.6241; 0.1187 0.8958 0.3749; 0.1328 0.8973 0.1254; 0.1856 0.6620 0.8180; 0.0667 0.6597 0.5659; 0.1848 0.6609 0.3200; 0.0671 0.6644 0.0689; 0.1187 0.3946 0.8739; 0.1309 0.3971 0.6165; 0.1304 0.3949 0.1317; 0.1858 0.1633 0.8166; 0.0652 0.1577 0.5715; 0.1846 0.1638 0.3140; 0.0639 0.1644 0.0613"}}, "run_times": ["one phase's search with PET-MAD, and its r²SCAN+rVV10 relaxations in our DFT code, 3 runs (96 atoms): 60 to 85 s each on 4 vCPUs (AMD EPYC).", "r²SCAN+rVV10 single points in our DFT code with a vacancy on each distinct site, and relaxations with steps from PET-MAD, 4 runs (94 to 95 atoms): 2,392 to 3,809 s each on 4 vCPUs (AMD EPYC).", "r²SCAN+rVV10 single points in our DFT code with a vacancy on each distinct site, and relaxations with steps from PET-MAD, 2 runs (94 atoms): 1,527 to 1,548 s each on 8 vCPUs (AMD EPYC).", "r²SCAN+rVV10 relaxations and responses to fields and strains, for 3 phases, in our DFT code (94 atoms): 225 s on one H200.", "the phases relaxed again in r²SCAN, in our DFT code, with steps from PET-MAD (94 atoms): 284 s on 8 vCPUs (AMD EPYC).", "r²SCAN relaxations and responses to fields and strains, for 3 phases, in our DFT code (94 atoms): 123 s on one H200.", "the phases relaxed again in PBEsol, in our DFT code, with steps from PET-MAD (94 atoms): 253 s on 8 vCPUs (AMD EPYC).", "PBEsol relaxations and responses to fields and strains, for 3 phases, in our DFT code (94 atoms): 101 s on one H200.", "the phases relaxed again in LDA, in our DFT code, with steps from PET-MAD (94 atoms): 317 s on 8 vCPUs (Intel Xeon).", "LDA relaxations and responses to fields and strains, for 3 phases, in our DFT code (94 atoms): 87 s on one H200.", "HSE06 relaxations and responses to fields and strains, for 3 phases, in our DFT code (94 atoms): 490 s on one H200."]}